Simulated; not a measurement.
{"title": "On fluorinated monoclinic HfO₂(-111), with 18.3 F per nm², CCl₄ hands one Cl to one Hf atom, and leaves with one of the surface's halogen atoms", "sort": "barrier of a ligand exchange", "process": "A model of a step in thermal atomic layer etching. Materials and reagents are varied systematically, so this pair needn't be a known or workable etch.", "equation": "F* + CCl₄ → Cl* + CFCl₃", "notation": "A star marks what is bound to the surface. Each gas is the one written molecule, though some would condense or form dimers, as those of Al and Ga do strongly.", "surface": "fluorinated monoclinic HfO₂(-111), with 18.3 F per nm². The reacting atom is one of the top Hf atoms, chosen for its bonds to F. It starts with 5 F and 3 O as neighbours, of which 1 F is terminal. Only paths that hand the ligand to that atom were searched.", "series": [{"series": "On fluorides and fluorinated surfaces, CCl₄ hands one Cl to a metal atom, and leaves with one of the surface's halogen atoms", "what_changes": "the surface", "here": "fluorinated monoclinic HfO₂(-111), with 18.3 F per nm²"}, {"series": "On fluorinated monoclinic HfO₂(-111), with 18.3 F per nm², a reagent hands one Cl to one Hf atom, and leaves with one of the surface's halogen atoms", "what_changes": "the reagent", "here": "CCl₄"}, {"series": "On fluorinated monoclinic HfO₂(-111), with 18.3 F per nm², MCl₄ hands one Cl to one Hf atom, and leaves with one of the surface's halogen atoms", "what_changes": "the central atom M", "here": "C"}], "method": {"slab": "The slab was cut from the bulk crystal, with 3 trilayers, of which the lowest is held. Some of the top layer's O were each exchanged for two F, at places that were sought with the learned potential PET-MAD and ranked in r²SCAN+rVV10. That layer is an oxyfluoride, with about a quarter of the F below the surface. Its back has the same ending, which is held too. For this record DFT relaxed all but the 48 held atoms of the slab's 132 (Hf₃₆O₄₈F₄₈), in a periodic cell of 11.87 by 12.09 Å at 114° (1.31 nm²) that is 27.5 Å high.", "dft": "Plane-wave PAW DFT, with a cutoff of 570 eV (around which the plane waves fade out), the Γ point alone, Gaussian smearing of 0.02 eV and a dipole correction. Each gas is one molecule in a box, at the same cutoff. Structures were converged on r²SCAN+rVV10's own forces, to 0.03 eV/Å unless a doubt says otherwise, by our optimiser, in which a learned potential only chooses the next point. Each energy is then a single point with a search for lower electronic states, magnetic ones included. The values in HSE06-D3(BJ), rev-vdW-DF2, RPBE and ωB97M-V are such single points on r²SCAN+rVV10's structures, and not those methods' own minima or saddles. RPBE has no dispersion term, so can put a state that dispersion binds, as it does a large adsorbed molecule, far too high.", "search": "Paths were searched with the potential PET-MAD (PET-MAD-S 1.6, learned from r²SCAN without spin), with D3(BJ) added. From 60 choices of reacting atoms it relaxed 202 poses with the bonds half made, tried to climb from 36 of them to saddles, and drove the bonds from 20 other starts, and found 31 paths, repeats included. The choices were of these sorts: C goes to a terminal F of the same Hf atom; C goes to a terminal F that isn't bonded to that Hf atom; C goes to a bridging F of the same Hf atom; C goes to a bridging F that isn't bonded to that Hf atom. 5 of the lowest paths were then tried in DFT. The record gives one that runs downhill from the gas if there is one, and otherwise the lowest, preferring those without side reactions. Each saddle has a negative curvature in DFT, and was followed down on both sides. A lower path, or another reaction altogether, may exist. Any barrier between the gas and the path's start wasn't searched for in DFT. Where a path's products lie above its saddle, it was ranked mostly by their energy in the potential. The potential also searched for deeper bound states, from about 30 starts in which the ligand had already passed. By the potential, none was deep enough for its rise to the products to exceed the path's largest.", "zero_point_terms": "They are harmonic, from the vibrations of 7 atoms at and around the reacting bonds, with all the others held.", "warnings": "The optimiser's points go through the program's interface for dynamics, which can warn of a trajectory's energy whenever the search jumps to an unrelated structure. A real change of electronic state at a given structure shows against its single point, and is then listed as a doubt."}, "known_errors": ["This sort missed our check against the temperatures at which chlorosilanes begin to exchange Cl for F on fluoride powders, which tests only an order. Over 14 cases, the path's highest point over the free reagent in r²SCAN+rVV10 put 16 of 22 like pairs (73%) in the measured order, where the mark was 75% and chance gives 50%. No other reagent or sort of surface was tested. Si(CH₃)₄, which doesn't react, lay above SiCl₄ on 5 of the 5 fluorides that have both values, where the mark was 5 of 6. No single step's measured barrier was found.", "A search with twice the effort and another seed led DFT to a highest saddle or a product over 0.1 eV lower in 8 of 28 repeated cases (by up to 1.19 eV), and to another sort of outcome in 3. On bare oxides alone, it found a lower one in 4 of 7. A finer k-mesh changed 14 cases' energies by 0.003 eV on average (0.4% of their mean size), and by at most 0.01.", "Molecules and crystals passed our check of the changes between like cases, against measured or tabulated enthalpies, which include the vibrations that these energies lack. r²SCAN+rVV10's mean errors, with their shares of the enthalpies' mean size, were 0.17 eV (5%) for 19 sublimations of halides, 0.10 eV (9%) for 13 gaseous dimers and adducts, 0.31 eV (33%) for 9 gas reactions that each exchange two to four F for Cl (half of it from InF₃ alone) and 0.33 eV (35%) for 4 reactions that form gaseous acetylacetonates. In the first two groups its values mostly lie above the enthalpies. On r²SCAN+rVV10's structures the four shares were 4, 8, 50 and 52% in HSE06-D3(BJ); 11, 10, 39 and 46% in rev-vdW-DF2; 43, 42, 41 and 53% in RPBE; 4, 5, 35 and 24% in ωB97M-V.", "Energies are electronic ones, extrapolated to no smearing, with no zero-point, thermal or entropy terms and no spin–orbit coupling. They hold for this slab and coverage, and the slab's size wasn't varied for this case."], "doubts": ["Some of these results are doubtful; see the notes after them."], "reacting_bonds": {"site_and_mechanism": "C goes to a terminal F of the same Hf atom", "bonds_to_form": ["Cl137–Hf112", "C133–F131"], "bonds_to_break": ["C133–Cl137"], "bonds_free_to_break_or_stay": ["F131–Hf112"]}, "outcome": "Two saddles were found on the path. The step's largest rise is from the path's start to the products apart. The path goes by way of an ion pair: in intermediate 1, CCl₃ is held as a cation, with a Bader charge of +0.9.", "values": [{"quantity": "barrier", "definition": "The energy of saddle 2 less that of the path's start. It's the path's largest rise from a minimum to a later saddle.", "eV": {"r²SCAN+rVV10": 1.02, "HSE06-D3(BJ)": 1.16, "rev-vdW-DF2": 1.1, "RPBE": 1.73, "ωB97M-V": 1.11}, "agreement": "The slab's 4 methods with dispersion span 0.14 eV, or 14% of r²SCAN+rVV10's value.", "zero_point_term_to_add_eV": {"r²SCAN+rVV10": -0.01}}, {"quantity": "saddle's energy from the gas", "definition": "The energy of saddle 2 less that of the reactants apart. It's negative where the saddle lies below the gas's level.", "eV": {"r²SCAN+rVV10": 0.55, "HSE06-D3(BJ)": 0.65, "rev-vdW-DF2": 0.75, "RPBE": 1.99, "ωB97M-V": 0.62}, "agreement": "The slab's 4 methods with dispersion agree on the sign, and span 0.20 eV, or 36% of r²SCAN+rVV10's value. RPBE, without dispersion, has the same sign as r²SCAN+rVV10.", "zero_point_term_to_add_eV": {"r²SCAN+rVV10": 0.01}}, {"quantity": "reverse barrier", "definition": "The energy of saddle 2 less that of the path's end. It's the largest such rise on the way back from the path's end.", "eV": {"r²SCAN+rVV10": 0.13, "HSE06-D3(BJ)": 0.28, "rev-vdW-DF2": 0.1, "RPBE": 0.19, "ωB97M-V": 0.27}, "agreement": "The slab's 4 methods with dispersion span 0.18 eV, or 138% of r²SCAN+rVV10's value.", "zero_point_term_to_add_eV": {"r²SCAN+rVV10": -0.03}}, {"quantity": "largest rise", "definition": "Each method's own largest rise from one state to a later one, between the reactants and the products, among the states that it calculated. In r²SCAN+rVV10 it's from the path's start to the products apart.", "eV": {"r²SCAN+rVV10": 1.5, "HSE06-D3(BJ)": 1.43, "rev-vdW-DF2": 1.44, "RPBE": 1.99, "ωB97M-V": 1.5}, "agreement": "The slab's 4 methods with dispersion span 0.07 eV, or 5% of r²SCAN+rVV10's value.", "zero_point_term_to_add_eV": {"r²SCAN+rVV10": 0.01}}, {"quantity": "adsorption energy", "definition": "The energy of the path's start less that of the reactants apart. It's negative where the gas binds, before it reacts. Only places near the reacting sites were searched.", "eV": {"r²SCAN+rVV10": -0.47, "HSE06-D3(BJ)": -0.51, "rev-vdW-DF2": -0.35, "RPBE": 0.26, "ωB97M-V": -0.49}, "agreement": "The slab's 4 methods with dispersion agree on the sign, and span 0.16 eV, or 34% of r²SCAN+rVV10's value. RPBE, without dispersion, has the opposite sign to r²SCAN+rVV10.", "zero_point_term_to_add_eV": {"r²SCAN+rVV10": 0.02}}, {"quantity": "reaction energy", "definition": "The energy of the products apart less that of the reactants apart. It's negative where the step releases energy. The surface after was relaxed from this path's end, and may not be in its lowest form.", "eV": {"r²SCAN+rVV10": 1.03, "HSE06-D3(BJ)": 0.91, "rev-vdW-DF2": 1.09, "RPBE": 1.36, "ωB97M-V": 1.01}, "agreement": "The slab's 4 methods with dispersion agree on the sign, and span 0.18 eV, or 17% of r²SCAN+rVV10's value. RPBE, without dispersion, has the same sign as r²SCAN+rVV10.", "zero_point_term_to_add_eV": {"r²SCAN+rVV10": 0.02}}, {"quantity": "reaction energy before anything leaves", "definition": "The energy of the path's end less that of the reactants apart.", "eV": {"r²SCAN+rVV10": 0.41, "HSE06-D3(BJ)": 0.37, "rev-vdW-DF2": 0.66, "RPBE": 1.8, "ωB97M-V": 0.35}, "agreement": "The slab's 4 methods with dispersion agree on the sign, and span 0.31 eV, or 76% of r²SCAN+rVV10's value. RPBE, without dispersion, has the same sign as r²SCAN+rVV10.", "zero_point_term_to_add_eV": {"r²SCAN+rVV10": 0.03}}, {"quantity": "desorption energy of what leaves", "definition": "The energy of the products apart less that of the path's end. It includes the surface's relaxation afterwards, and no barrier to it was searched for.", "eV": {"r²SCAN+rVV10": 0.61, "HSE06-D3(BJ)": 0.55, "rev-vdW-DF2": 0.43, "RPBE": -0.44, "ωB97M-V": 0.66}, "agreement": "The slab's 4 methods with dispersion agree on the sign, and span 0.23 eV, or 38% of r²SCAN+rVV10's value. RPBE, without dispersion, has the opposite sign to r²SCAN+rVV10.", "zero_point_term_to_add_eV": {"r²SCAN+rVV10": -0.01}}, {"quantity": "reaction energy once the surface has settled", "definition": "The same equation's energy, with the surface after in the lowest form that a separate search found for the ligand on that atom. It was relaxed by DFT, at a cutoff of 570 eV throughout, and no path to it was calculated. This record's doubts don't cover that form.", "eV": {"r²SCAN+rVV10": 0.16, "rev-vdW-DF2": 0.25, "RPBE": 0.34, "HSE06-D3(BJ)": 0.09, "ωB97M-V": 0.16}, "agreement": "The slab's 4 methods with dispersion agree on the sign, and span 0.16 eV, or 100% of r²SCAN+rVV10's value. RPBE, without dispersion, has the same sign as r²SCAN+rVV10."}], "rate_constants": {"about": "log₁₀ of rates in s⁻¹ over one saddle at one site, by harmonic transition-state theory. Each takes its method's energies, and r²SCAN+rVV10's quantum vibrations of the atoms that the zero-point terms cover, with those under 50 cm⁻¹ raised to that. The spread is that of the methods with dispersion. It isn't the whole error, since tunnelling, other paths, anharmonic motion and the other atoms' entropy are left out. None is given where a barrier is too low for the theory, or from a molecule that the method binds by under 3kT. They haven't been checked against measurements, and aren't rates of growth or etching.", "tables": [{"of": "From the gas over saddle 2. It's for a free site and an ideal gas at 1 Torr, and holds while adsorbed molecules mostly desorb again. None is given where they would mostly fill the site. The products lie above this saddle, so the whole step can be far slower.", "rates": [{"celsius": 150, "log10_per_second": {"r²SCAN+rVV10": -5.8, "HSE06-D3(BJ)": -7.0, "rev-vdW-DF2": -8.3, "RPBE": -23.1, "ωB97M-V": -6.7}, "spread_in_decades": 2.5}, {"celsius": 250, "log10_per_second": {"r²SCAN+rVV10": -4.4, "HSE06-D3(BJ)": -5.4, "rev-vdW-DF2": -6.4, "RPBE": -18.3, "ωB97M-V": -5.1}, "spread_in_decades": 2.0}, {"celsius": 350, "log10_per_second": {"r²SCAN+rVV10": -3.4, "HSE06-D3(BJ)": -4.2, "rev-vdW-DF2": -5.1, "RPBE": -15.1, "ωB97M-V": -4.0}, "spread_in_decades": 1.7}]}, {"of": "From the path's start over saddle 2. The molecule can desorb instead, so this doesn't rank gases by how readily they react. The products lie above this saddle, so the whole step can be far slower.", "rates": [{"celsius": 150, "log10_per_second": {"r²SCAN+rVV10": -0.1, "HSE06-D3(BJ)": -1.8, "rev-vdW-DF2": -1.1, "RPBE": null, "ωB97M-V": -1.2}, "spread_in_decades": 1.7}, {"celsius": 250, "log10_per_second": {"r²SCAN+rVV10": 2.3, "HSE06-D3(BJ)": 0.9, "rev-vdW-DF2": 1.4, "RPBE": null, "ωB97M-V": 1.4}, "spread_in_decades": 1.4}, {"celsius": 350, "log10_per_second": {"r²SCAN+rVV10": 3.8, "HSE06-D3(BJ)": 2.7, "rev-vdW-DF2": 3.1, "RPBE": null, "ωB97M-V": 3.1}, "spread_in_decades": 1.1}]}, {"of": "Backwards from the path's end over saddle 2. The molecule can desorb instead, so this doesn't rank gases by how readily they react.", "rates": [{"celsius": 150, "log10_per_second": {"r²SCAN+rVV10": 11.4, "HSE06-D3(BJ)": 9.7, "rev-vdW-DF2": 11.8, "RPBE": null, "ωB97M-V": 9.8}, "spread_in_decades": 2.1}, {"celsius": 250, "log10_per_second": {"r²SCAN+rVV10": 11.7, "HSE06-D3(BJ)": 10.3, "rev-vdW-DF2": 12.1, "RPBE": null, "ωB97M-V": 10.4}, "spread_in_decades": 1.8}, {"celsius": 350, "log10_per_second": {"r²SCAN+rVV10": 11.9, "HSE06-D3(BJ)": 10.7, "rev-vdW-DF2": 12.2, "RPBE": null, "ωB97M-V": 10.8}, "spread_in_decades": 1.5}]}]}, "notes": ["Where two minima follow each other on the path, the saddle between them wasn't located. They can differ in conformation or in bonding."], "states": {"about": "All of these are r²SCAN+rVV10's, unless a key names another method. An atom's number is its place in the cell, and a bonded neighbour is any atom within about 1.3 times the sum of the covalent radii, which at a saddle can be a mere contact. Energies count from the surface before the step, with any arriving gas far away. An imaginary wavenumber is from DFT's curvature along a direction that the optimiser's model gave, so its size is a lower limit. A slab's gap and edges are those of the whole thin slab at its k-points, surface states and underside included, so they aren't the material's own. Where a molecule has no bound empty level, its LUMO is a state of its box. The dipole is the whole cell's, and is positive where its positive end is on top.", "in_order": [{"state": "the surface before the step", "is": "a minimum", "lengths_Å": {"F131–Hf112": 1.89}, "bonded_neighbours_Å": {"Hf112": "F131 1.89, F102 2.18, F119 2.21, F122 2.32, F116 2.42, O109 2.02, O89 2.15, O86 2.17", "F131": "Hf112 1.89"}, "bader_charges_e": {"Hf112": 2.82, "F131": -0.67}, "gap_eV": {"r²SCAN+rVV10": 5.26, "HSE06-D3(BJ)": 6.45}, "band_edges_from_the_vacuum_eV": {"r²SCAN+rVV10": {"highest_filled": -9.73, "lowest_empty": -4.48}, "HSE06-D3(BJ)": {"highest_filled": -10.62, "lowest_empty": -4.17}}, "dipole_e_Å": 0.02}, {"state": "the arriving gas", "is": "a molecule of CCl₄", "lengths_Å": {"C133–Cl137": 1.77}, "bonded_neighbours_Å": {"C133": "Cl137 1.77, Cl136 1.77, Cl135 1.77, Cl134 1.77", "Cl137": "C133 1.77"}, "bader_charges_e": {"C133": 0.54, "Cl137": -0.13}, "homo_lumo_gap_eV": {"r²SCAN+rVV10": 5.31, "HSE06-D3(BJ)": 6.55}}, {"state": "the path's start", "is": "a minimum", "energy_eV": -0.47, "lengths_Å": {"Cl137–Hf112": 5.7, "C133–F131": 4.72, "C133–Cl137": 1.78, "F131–Hf112": 1.89}, "bonded_neighbours_Å": {"Hf112": "F131 1.89, F102 2.18, F119 2.21, F122 2.32, F116 2.42, O109 2.01, O89 2.14, O86 2.16", "F131": "Hf112 1.89", "C133": "Cl135 1.76, Cl136 1.77, Cl134 1.78, Cl137 1.78", "Cl137": "C133 1.78"}, "bader_charges_e": {"Hf112": 2.82, "F131": -0.67, "C133": 0.53, "Cl137": -0.13, "sum over the atoms from the gas": 0.03}, "gap_eV": {"r²SCAN+rVV10": 3.66, "HSE06-D3(BJ)": 4.64}, "dipole_e_Å": 0.09}, {"state": "saddle 1", "is": "a saddle", "energy_eV": 0.2, "lengths_Å": {"Cl137–Hf112": 4.34, "C133–F131": 4.49, "C133–Cl137": 2.59, "F131–Hf112": 1.9}, "angles_deg": {"C133–Cl137–Hf112": 98, "F131–Hf112–Cl137": 73, "Cl137–C133–F131": 66, "Hf112–F131–C133": 106}, "imaginary_wavenumber_per_cm": 78, "bonded_neighbours_Å": {"Hf112": "F131 1.90, F102 2.17, F119 2.19, F122 2.24, F116 2.31, O109 2.02, O86 2.19, O89 2.21", "F131": "Hf112 1.90", "C133": "Cl135 1.65, Cl134 1.66, Cl136 1.68", "Cl137": "Hf104 2.63"}, "bader_charges_e": {"Hf112": 2.83, "F131": -0.68, "C133": 0.51, "Cl137": -0.56}, "gap_eV": {"r²SCAN+rVV10": 2.18, "HSE06-D3(BJ)": 3.03}, "dipole_e_Å": 1.08, "other_bonds_since_the_reactants": "Hf104–Cl137 formed, and Hf107–F124 and Hf108–F126 parted"}, {"state": "intermediate 1", "is": "a minimum", "energy_eV": 0.16, "lengths_Å": {"Cl137–Hf112": 4.19, "C133–F131": 4.51, "C133–Cl137": 3.17, "F131–Hf112": 1.91}, "other_bonds_since_the_reactants": "Hf104–Cl137 and Hf105–F128 formed, and Hf107–F124 and Hf108–F126 parted"}, {"state": "intermediate 2", "is": "a minimum", "energy_eV": 0.12, "lengths_Å": {"Cl137–Hf112": 4.17, "C133–F131": 2.9, "C133–Cl137": 4.5, "F131–Hf112": 1.92}, "other_bonds_since_the_reactants": "Hf104–Cl137 and Hf105–F128 formed, and Hf107–F124 and Hf108–F126 parted"}, {"state": "saddle 2", "is": "a saddle", "energy_eV": 0.55, "lengths_Å": {"Cl137–Hf112": 2.78, "C133–F131": 1.85, "C133–Cl137": 4.02, "F131–Hf112": 2.09}, "angles_deg": {"C133–Cl137–Hf112": 67, "F131–Hf112–Cl137": 75, "Cl137–C133–F131": 45, "Hf112–F131–C133": 162}, "imaginary_wavenumber_per_cm": 222, "bonded_neighbours_Å": {"Hf112": "O109 2.04, O86 2.14, O89 2.14, F131 2.09, F119 2.18, F122 2.20, F102 2.25, F116 2.55, Cl137 2.78", "F131": "Hf112 2.09", "C133": "Cl136 1.67, Cl134 1.68, Cl135 1.69", "Cl137": "Hf104 2.58, Hf112 2.78"}, "bader_charges_e": {"Hf112": 2.82, "F131": -0.65, "C133": 0.63, "Cl137": -0.64}, "gap_eV": {"r²SCAN+rVV10": 2.99, "HSE06-D3(BJ)": 4.05}, "dipole_e_Å": 1.11, "other_bonds_since_the_reactants": "Hf104–Cl137 formed, and Hf108–F126 parted"}, {"state": "the path's end", "is": "a minimum", "energy_eV": 0.41, "lengths_Å": {"Cl137–Hf112": 2.68, "C133–F131": 1.44, "C133–Cl137": 3.86, "F131–Hf112": 2.43}, "bonded_neighbours_Å": {"Hf112": "O109 2.03, O86 2.10, O89 2.11, F119 2.17, F122 2.19, F102 2.25, F131 2.43, F116 2.49, Cl137 2.68", "F131": "C133 1.44, Hf112 2.43", "C133": "F131 1.44, Cl136 1.73, Cl134 1.74, Cl135 1.74", "Cl137": "Hf104 2.60, Hf112 2.68"}, "bader_charges_e": {"Hf112": 2.8, "F131": -0.65, "C133": 0.9, "Cl137": -0.63}, "gap_eV": {"r²SCAN+rVV10": 4.6, "HSE06-D3(BJ)": 5.65}, "dipole_e_Å": 0.55, "other_bonds_since_the_reactants": "Hf104–Cl137 formed, and Hf108–F126 parted"}, {"state": "the surface after the step", "is": "a minimum", "lengths_Å": {"Cl137–Hf112": 2.61}, "bonded_neighbours_Å": {"Hf112": "O109 2.02, O86 2.06, O89 2.07, F119 2.19, F122 2.24, F102 2.24, F116 2.46, Cl137 2.61", "Cl137": "Hf112 2.61, Hf104 2.70"}, "bader_charges_e": {"Hf112": 2.77, "Cl137": -0.63}, "gap_eV": {"r²SCAN+rVV10": 4.59, "HSE06-D3(BJ)": 5.67}, "band_edges_from_the_vacuum_eV": {"r²SCAN+rVV10": {"highest_filled": -9.01, "lowest_empty": -4.42}, "HSE06-D3(BJ)": {"highest_filled": -9.74, "lowest_empty": -4.07}}, "dipole_e_Å": 0.12, "other_bonds_since_the_reactants": "Hf104–Cl137 formed, and Hf108–F126 parted"}, {"state": "the leaving gas", "is": "a molecule of CCl₃F", "lengths_Å": {"C133–F131": 1.34}, "bonded_neighbours_Å": {"F131": "C133 1.34", "C133": "F131 1.34, Cl136 1.77, Cl135 1.77, Cl134 1.77"}, "bader_charges_e": {"F131": -0.65, "C133": 1.07}, "homo_lumo_gap_eV": {"r²SCAN+rVV10": 5.68, "HSE06-D3(BJ)": 6.89}}]}, "structures": {"about": "Positions in Å of the reacting groups and the atoms that hold them, with the vacuum along +z. The minima and saddles are r²SCAN+rVV10's. The slab is periodic in its plane, so two bonded atoms may be printed a cell apart.", "the path's start": "Hf104 -1.82 -0.39 14.58; Hf112 -1.41 3.30 15.03; F131 -1.09 3.84 16.81; C133 -3.07 0.34 19.30; Cl134 -2.29 1.73 18.52; Cl135 -4.81 0.58 19.35; Cl136 -2.43 0.16 20.94; Cl137 -2.69 -1.13 18.37", "saddle 1": "Hf104 -1.77 -0.38 14.76; Hf112 -1.40 3.38 15.06; F131 -1.15 3.76 16.91; C133 -3.85 0.96 19.14; Cl134 -3.48 2.54 18.78; Cl135 -5.36 0.38 18.80; Cl136 -2.94 0.19 20.33; Cl137 -2.47 -0.20 17.28", "saddle 2": "Hf104 -1.85 -0.32 14.71; Hf112 -1.46 3.20 15.03; F131 -1.13 4.06 16.90; C133 -1.41 4.71 18.61; Cl134 -2.61 5.86 18.33; Cl135 -1.90 3.29 19.36; Cl136 0.14 5.25 18.91; Cl137 -1.59 1.10 16.85", "the path's end": "Hf104 -1.86 -0.31 14.70; Hf112 -1.47 3.18 14.98; F131 -1.06 4.17 17.17; C133 -1.33 4.65 18.50; Cl134 -2.59 5.84 18.37; Cl135 -1.85 3.27 19.43; Cl136 0.16 5.31 19.07; Cl137 -1.52 1.20 16.79"}, "notes_on_the_results": {"doubts": ["By the surface after the step, Hf108–F126 parted too. The equation doesn't show that, and the energies include it.", "Another proposed path, which might be lower, came to nothing in DFT. The path has a hump, at which no saddle was found.", "DFT also converged a saddle 0.24 eV lower, on a proposed path that it didn't follow. That may belong to only a part of the step or lead to a poorer product, or the barrier may be that much lower.", "This path leaves the surface 0.87 eV above its lowest form, so its reaction energy, and any rise to its products, overstate what the exchange has to cost."]}, "run_times": ["search for a molecule's low forms with the learned potential OrbMol-v2, 2 runs (5 atoms): 11 to 14 s each on 8 vCPUs (AMD EPYC, Intel Xeon).", "search for the step's paths with the learned potential PET-MAD and D3(BJ) (137 atoms): 7,312 s on 16 vCPUs (Intel Xeon).", "r²SCAN+rVV10 relaxation, with the learned potential PET-MAD choosing the steps, 10 runs (132 to 137 atoms): 49 to 194 s each on 16 vCPUs (AMD EPYC, Intel Xeon).", "r²SCAN+rVV10 single point, with a search for lower electronic states, 16 runs (132 to 137 atoms): 105 to 452 s each on 16 vCPUs (AMD EPYC, AMD EPYC 9755, Intel Xeon).", "r²SCAN+rVV10 relaxation of a molecule in the DFT code, with the learned potential PET-MAD choosing the steps, 3 runs (5 atoms): 18 to 25 s each on 8 vCPUs (AMD EPYC).", "r²SCAN+rVV10 single point of a molecule in the DFT code, with a search for lower electronic states, 5 runs (5 atoms): 24 to 69 s each on 8 vCPUs (AMD EPYC, Intel Xeon).", "r²SCAN+rVV10 search for saddles and their ends in the DFT code, with the learned potential PET-MAD choosing the steps (137 atoms): 12,713 s on 16 vCPUs (Intel Xeon).", "rev-vdW-DF2 single point of a molecule in the DFT code, with a search for lower electronic states, 4 runs (5 atoms): 20 to 23 s each on 8 vCPUs (AMD EPYC).", "RPBE single point of a molecule in the DFT code, with a search for lower electronic states, 4 runs (5 atoms): 8 to 11 s each on 8 vCPUs (AMD EPYC).", "HSE06-D3(BJ) single point of a molecule in the DFT code, with a search for lower electronic states, 4 runs (5 atoms): 16 to 28 s each on 8 vCPUs (AMD EPYC).", "ωB97M-V single point of a molecule in the DFT code, with a search for lower electronic states, 4 runs (5 atoms): 34 to 234 s each on 8 vCPUs (AMD EPYC, Intel Xeon).", "rev-vdW-DF2 single point, with a search for lower electronic states, 3 runs (132 atoms): 56 to 74 s each on 16 vCPUs (AMD EPYC).", "RPBE single point, with a search for lower electronic states, 3 runs (132 atoms): 46 to 64 s each on 16 vCPUs (AMD EPYC).", "HSE06-D3(BJ) single point, with a search for lower electronic states, 2 runs (132 atoms): 24 to 28 s each on one H200.", "ωB97M-V single point, with a search for lower electronic states, 2 runs (132 atoms): 51 to 54 s each on one H200.", "rev-vdW-DF2 single points on 5 structures in the DFT code, with a search for lower electronic states (137 atoms): 839 s on 16 vCPUs (Intel Xeon).", "RPBE single points on 5 structures in the DFT code, with a search for lower electronic states (137 atoms): 612 s on 16 vCPUs (Intel Xeon).", "HSE06-D3(BJ) single points on 5 structures in the DFT code, with a search for lower electronic states (137 atoms): 121 s on one H100.", "ωB97M-V single points on 5 structures in the DFT code, with a search for lower electronic states (137 atoms): 292 s on one H100.", "r²SCAN+rVV10 force constants by finite differences in the DFT code, 6 runs (132 to 137 atoms): 227 to 1,572 s each on 16 vCPUs (Intel Xeon).", "r²SCAN+rVV10 force constants by finite differences in the DFT code, 2 runs (5 atoms): 84 to 92 s each on 8 vCPUs (AMD EPYC).", "search for bound states with the learned potential PET-MAD and D3(BJ) (137 atoms): 296 s on 16 vCPUs (AMD EPYC).", "search for low forms with the learned potential PET-MAD and D3(BJ) (132 atoms): 1,632 s on 16 vCPUs (AMD EPYC).", "HSE06-D3(BJ) single point, with a search for lower electronic states (132 atoms): 23 s on one H100.", "ωB97M-V single point, with a search for lower electronic states (132 atoms): 61 s on one H100.", "r²SCAN+rVV10 relaxation of a molecule in the DFT code, with the learned potential OrbMol-v2 choosing the steps, 2 runs (5 atoms): 18 to 26 s each on 16 vCPUs (AMD EPYC)."]}